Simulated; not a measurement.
{"formula": "BiScS2", "space_group": "P1", "property": "band gap", "method": {"name": "HSE06, without phonons or spin–orbit coupling, but for the values that name the coupling", "program": "dft", "known_error": "In our tests on 56 compounds of Tl, Pb or Bi, HSE06 without spin–orbit coupling missed the measured gap by 0.5 eV on average, and was usually too wide."}, "notes": ["HSE06's band edges were sought on its k-mesh, at points where the ground state's bands lie at or near their edges, and where its own levels pointed to a narrower gap. So a place that symmetry doesn't fix is usually taken from those bands, and is only rough.", "The change that spin–orbit coupling makes to the gap is from HSE06 made self-consistent with it.", "The gap with the coupling is the one to compare with measurement.", "In our tests on 16 gaps under 4 eV, HSE06 with the coupling was 0.2 eV narrower than measured on average, and it can be 1 eV narrower in an ionic crystal.", "Coordinates of k are in the reciprocal axes of the conventional cell."], "caution": "Some of these results are doubtful; see the notes after them.", "structure": {"cell": {"a": 3.888, "b": 6.368, "c": 8.165, "alpha": 93.1, "beta": 96.23, "gamma": 90.58}, "sites": [["Bi", "1a", 0, 0, 0], ["Bi", "1a", 0.4846, 0.6393, 0.0018], ["Sc", "1a", 0.1082, 0.4348, 0.4988], ["Sc", "1a", 0.6086, 0.9429, 0.505], ["S", "1a", 0.0673, 0.082, 0.3263], ["S", "1a", 0.1505, 0.7876, 0.6719], ["S", "1a", 0.5751, 0.594, 0.3259], ["S", "1a", 0.6464, 0.2917, 0.6642]], "relaxed_in": "r²SCAN+rVV10", "starting_structure": "a calculated one from the Alexandria database"}, "values": {"band_gap_eV": 0.61, "gap_type": "indirect", "valence_top_at": "zone-boundary point k = (0, 0.5, −0.5)", "conduction_bottom_at": "near k = (0.36, 0.01, −0.56)", "least_direct_gap_eV": 1.18, "least_direct_gap_at": "zone-boundary point k = (0, 0, 0.5)", "band_gap_with_spin_orbit_eV": 0.09, "gap_type_with_spin_orbit": "indirect, but nearly direct", "least_direct_gap_with_spin_orbit_eV": 0.11}, "ground_state": {"method": "r²SCAN+rVV10", "program": "dft", "energy_above_hull_meV_per_atom": 54, "band_gap_eV": 0.35, "band_gap_with_spin_orbit_eV": 0.0, "magnetic_order": "none"}, "notes_on_the_results": {"notes": ["In so narrow a gap the coupling may have inverted the bands, which this calculation doesn't check."]}, "run_times": {"this_property": ["HSE06 single point with band energies, 3 runs (8 atoms): from 21 s (30 k-points, bands at 8 k-points) to 50 s (84 k-points, bands at 8 k-points) on 16 vCPUs (AMD EPYC), summing to 97 s.", "HSE06+SOC single point with band energies, 14 runs (8 atoms, 48 k-points): from 3.4 min (bands at 2 k-points) to 8.1 min (bands at 15 k-points) on 16 vCPUs (AMD EPYC), summing to 81 min.", "Together these used 22 vCPU-hours."]}}